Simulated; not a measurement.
{"formula": "BeAlSiO4(OH)", "space_group": "P2_1/c", "property": "the elastic constants, and the bulk, shear and Young's moduli, in a hybrid", "method": {"name": "small strains in a hybrid, starting from the crystal as relaxed in r²SCAN0", "program": "dft", "run_in": "r²SCAN0", "as_run": ["The DFT code strained the relaxed crystal in r²SCAN0. Its stresses are corrected for a coarse k-mesh by runs of r²SCAN."], "in_general": "The crystal is strained slightly along each independent direction, in the hybrid that relaxed it and its own magnetic order. Each cell's atoms are relaxed on a coarse k-mesh, and r²SCAN's change of stress on a fine one corrects for that, except in a magnetic or correlated insulator, or where a strain nearly closes r²SCAN's gap. The moduli are Hill's means at 0 K. The DFT code relaxes the crystal and each strained cell's atoms, and gives the stresses. Our own scripts combine them and fit the constants."}, "notes": ["The DFT code strained the relaxed crystal in r²SCAN0. Its stresses are corrected for a coarse k-mesh by runs of r²SCAN."], "values": {"bulk_modulus_in_GPa": 166, "shear_modulus_in_GPa": 106, "Young's_modulus_in_GPa": 262}, "structure": {"cell": {"a": 4.606, "b": 14.246, "c": 4.75, "beta": 100.23}, "sites": [["Be", "4e", 0.0426, 0.1989, 0.3264], ["Al", "4e", 0.4576, 0.5548, 0.2486], ["H", "4e", 0.5112, 0.2047, 0.476], ["Si", "4e", 0.0363, 0.6004, 0.6769], ["O", "4e", 0.0258, 0.7001, 0.8431], ["O", "4e", 0.152, 0.6228, 0.3789], ["O", "4e", 0.2632, 0.5325, 0.8814], ["O", "4e", 0.2886, 0.0531, 0.8992], ["O", "4e", 0.3787, 0.1679, 0.3417]], "relaxed_in": "r²SCAN0", "starting_structure": "a measured one from the Crystallography Open Database"}, "notes_on_the_results": {"notes": ["Elastic constants in GPa (atoms relaxed under strains of about 1%, x along a and y in the plane of a and b): C₁₁ = 312, C₁₂ = 90.5, C₁₃ = 109, C₂₂ = 278, C₂₃ = 86.6, C₃₃ = 343, C₄₄ = 115, C₅₅ = 121, C₆₆ = 87.2, C₁₅ = 17.9, C₂₅ = 16.5, C₃₅ = −10.7, C₄₆ = 13.2.", "A polycrystal, by Hill's mean: bulk modulus 166 GPa, shear modulus 106 GPa, Young's modulus 262 GPa, Poisson's ratio 0.24.", "Held at the hybrid's lattice and not its own, and with its atoms relaxed, r²SCAN gives a bulk modulus of 166 GPa and a shear modulus of 103 GPa."]}, "run_times": {"this_calculation": ["r²SCAN relaxation in a fixed cell for the elastic constants, 9 runs (36 atoms, 72 k-points): from 15 s to 38 s (both of those: 6 steps) on 16 vCPUs, summing to 3.8 min.", "r²SCAN0 relaxation in a fixed cell for the elastic constants, 8 runs (36 atoms, 12 k-points): from 12 s (3 steps) to 18 s (4 steps) on 16 vCPUs, summing to 2.0 min.", "r²SCAN single point for the elastic constants, 8 runs (36 atoms, 12 k-points): 10 to 14 s each on 4 vCPUs (Intel Xeon), summing to 1.7 min.", "r²SCAN single point for the elastic constants, 8 runs (36 atoms, 72 k-points): 6 to 34 s each on 16 vCPUs, summing to 2.2 min.", "Together these used 2.3 vCPU-hours."]}}